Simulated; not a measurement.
{"material": "amorphous Si₆₈B₁₇La₁₅ oxynitride with 60% N", "nominal_atomic_percent": {"B": 7.04, "La": 6.21, "N": 35.16, "O": 23.44, "Si": 28.15}, "how_its_cells_were_made": "The learned potential PET-MAD-S 1.6 cooled 6 melts of about 100 atoms (starting temperature 3800 to 4200 K) at 110 to 120 K/ps, with its pressure corrected to DFT's, to 45% of their starting temperature, and then to 300 K in a few ps. VASP, in r²SCAN+rVV10 without spin, then relaxed each glass's atoms and volume at 0 K. Springs kept the hot anions from pairing. So fast a quench leaves more disorder than a real glass has, and the composition may really crystallise or unmix.", "caution": "Some of these results are doubtful; see the notes after them.", "cell": "Number 5 of 6. One cell's values scatter about the glass's.", "atoms_in_the_cell": {"B": 7, "La": 6, "N": 35, "O": 23, "Si": 28}, "structure": {"method": "A learned potential's quench, last relaxed in r²SCAN+rVV10 by our DFT code.", "cubic_cell_side_angstrom": 10.68, "positions_angstrom": {"B": [[9.56, 3.36, 1.36], [7.28, 7.35, 6.14], [9.54, 10.36, 8.72], [5.76, 5.7, 6.45], [8.28, 0.29, 0.02], [0.56, 1.53, 0.76], [7.38, 1.13, 5.69]], "La": [[5.4, 5.27, 2.31], [0.01, 8.08, 10.46], [3.6, 4.13, 6.78], [1.94, 3.11, 3.25], [7.16, 1.82, 2.69], [9.38, 9.69, 4.94]], "N": [[1.88, 8.4, 8.14], [4.58, 6.43, 6.63], [0.76, 8.39, 2.12], [1.49, 6.21, 0.61], [8.81, 0.77, 9.53], [6.56, 10.43, 8.4], [4.37, 9.15, 7.23], [6.92, 5.35, 0.27], [7.5, 9.03, 3.39], [1.37, 2.02, 10.35], [1.06, 0.18, 1.04], [10.5, 3.74, 8.44], [1.39, 5.78, 6.53], [0.02, 8.41, 6.39], [7.53, 8.44, 6.77], [2.13, 2.23, 7.8], [1.05, 5.91, 3.43], [6.86, 6.22, 5.53], [7.35, 1.8, 6.96], [4.89, 8.61, 4.53], [10.39, 3.56, 4.11], [5.91, 7.81, 1.16], [5.9, 4.38, 6.97], [7.2, 3.02, 9.03], [3.05, 0.02, 9.21], [8.47, 4.0, 6.05], [3.39, 7.41, 2.25], [6.39, 0.03, 5.5], [8.28, 2.96, 0.94], [8.36, 1.51, 4.71], [2.18, 4.63, 9.07], [2.69, 7.66, 4.97], [7.68, 10.41, 1.04], [2.88, 10.07, 3.04], [3.68, 1.14, 0.98]], "O": [[4.55, 1.18, 7.17], [9.95, 4.64, 1.75], [3.76, 8.53, 10.16], [9.65, 10.53, 7.31], [4.27, 2.12, 3.25], [4.17, 2.5, 9.42], [10.54, 2.01, 6.23], [5.73, 3.09, 0.79], [0.26, 0.04, 3.62], [2.34, 2.26, 5.25], [10.5, 2.31, 1.58], [0.27, 10.1, 9.06], [8.85, 9.06, 9.09], [6.79, 7.61, 9.25], [3.13, 4.89, 4.53], [5.47, 10.57, 2.85], [0.06, 6.55, 8.47], [3.26, 3.92, 0.87], [4.13, 6.08, 0.08], [8.97, 5.88, 3.98], [1.54, 0.01, 6.53], [8.31, 7.76, 0.85], [6.91, 4.24, 3.69]], "Si": [[4.16, 7.91, 5.98], [3.5, 1.4, 8.37], [1.22, 3.05, 9.02], [0.69, 5.09, 8.1], [7.34, 8.86, 1.72], [6.13, 9.66, 4.12], [3.43, 8.51, 3.63], [7.45, 1.31, 8.57], [4.24, 7.62, 0.71], [2.02, 6.07, 4.89], [1.63, 6.95, 2.11], [4.01, 0.64, 2.62], [1.4, 1.61, 6.37], [7.02, 6.97, 0.05], [7.18, 3.72, 10.6], [2.36, 0.6, 10.66], [0.94, 7.33, 7.21], [10.21, 5.03, 3.33], [4.21, 2.64, 0.36], [1.17, 9.97, 2.54], [7.39, 8.87, 8.39], [2.66, 5.26, 10.59], [7.27, 3.48, 7.27], [5.49, 10.49, 7.02], [3.32, 9.09, 8.65], [0.57, 9.69, 7.41], [9.47, 2.77, 5.28], [7.84, 5.02, 4.82]]}}, "density": {"method": "The volume that VASP's r²SCAN+rVV10 gave after the learned potential's quench.", "known_error": "It was 4% from the measured density (root mean square) in 45 oxide glasses and dense films.", "g_per_cm3": 3.48}, "thermal_conductivity": {"method": "Calculated by the harmonic theory of Allen and Feldman, in r²SCAN+rVV10 without spin, by our plane-wave PAW DFT code. That relaxed the cell's atoms again at its volume, to 0.003 eV/Å, and found its force constants by perturbation theory, at 500 eV and Γ. They were interpolated to 4×4×4 wavevectors, with the long-ranged forces of the Born charges. A mode's diffusivity sums its couplings to the others by the heat flux, and we gave that sum's delta function a Gaussian's standard deviation of 1.7 meV, which is four spacings of the lower half of the modes. The modes have Bose–Einstein statistics, and the structure is frozen at every temperature. Anharmonicity, the long free paths of sound waves, any electrons' heat and a film's interfaces are left out.", "known_error": "It usually reads low, and it failed its check on films. For about 55 bulk oxide glasses at room temperature, it gave a median 0.8 of the measured value, and 0.65 to 1.1 for eight in ten. About a quarter of those were measured as diffusivities, which we multiplied by our own heat capacities. For 19 oxide and nitride films the median was 0.8 too, but that range was 0.5 to 1.6, and it predicted the changes between one laboratory's films no better than assuming none. In–Zn and In–Ga–Zn oxides read 0.45 to 0.75, and no oxide of Hf or Zr could be checked. Other temperatures are nearly unchecked, and the cold values can be much lower still, as Si₃N₄'s was at 100 K.", "at_300_k_w_per_m_k": 0.884, "along_x_y_and_z_at_300_k_w_per_m_k": [0.705, 1.1, 0.85], "by_temperature_w_per_m_k": {"100 K": 0.349, "150 K": 0.542, "200 K": 0.69, "250 K": 0.8, "300 K": 0.884, "400 K": 0.997, "500 K": 1.07, "600 K": 1.11}}, "dielectric_response": {"method": "Perturbation theory in r²SCAN+rVV10 by our DFT code, on a shifted 2×2×2 mesh, with the ions' part from the harmonic modes at Γ. One soft mode can dominate that part in a cell.", "known_error": "These weren't themselves checked against measurements. In 356 oxide cells both constants were a median 2% above those of a method in VASP, whose static constant erred by about 25% against measured oxides. That one was 1.6 to 1.8 times too high for five of nine films with much La or Zr, and only 0.4 to 0.6 of the four highest measured constants, those of Nb₂O₅, SrTa₂O₆, LaLuO₃ and a bismuth borate.", "electronic_dielectric_constant": 3.66, "static_dielectric_constant": 9.48, "mean_born_charges_e": {"B": 2.02, "La": 4.01, "N": -2.36, "O": -2.02, "Si": 3.24}}, "notes_on_the_results": {"caution": ["In this cell, as last relaxed in r²SCAN+rVV10 by our DFT code, boron has only two neighbours within 2 Å at 2 of 7 sites. The learned potential's fast quench often leaves such atoms, which a real glass needn't have. In r²SCAN+rVV10, cells with them typically have a harmonic mode at 1,800 to 2,100 cm⁻¹, which cells without them lack."]}, "run_times": ["r²SCAN+rVV10 relaxation, perturbation theory with a field and Allen–Feldman sums in our DFT code (99 atoms): 391 s on 16 vCPUs (AMD EPYC)."]}